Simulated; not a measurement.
{"formula": "K2La2US6", "space_group": "C2/m", "property": "magnetic ordering temperature, exchange couplings and magnons", "method": {"name": "r²SCAN+rVV10 fit to collinear orders' energies, with a classical Monte Carlo", "program": "The DFT code and UppASD 6.0.2", "known_error": "Our tests had too few crystals with such spins to give its error."}, "notes": ["These values belong to the calculated collinear order, which may well not be the real one, and another order would have others.", "The couplings are from the energies of collinear orders, with the relaxed crystal held. 10 runs were made, in cells of up to 22 atoms. The k-meshes have 30 to 32 points. The order's distortion, which is averaged out of the structure, is left out of these runs too. It lowers the calculated order, so the model can understate that order's stability and its ordering temperature.", "The Curie–Weiss temperature is much rougher than an ordering temperature, and can have the wrong sign where couplings compete.", "With the same couplings, quantum spins S would have mean-field and Curie–Weiss temperatures (S + 1)/S times as large as these classical ones.", "The remaining notes are on the crystal's structure and ground state.", "A partly filled 5f shell has several states in r²SCAN, and a calculation can end in one that is up to 0.1 eV per atom above the lowest, with another gap and another ranking of the magnetic orders.", "The ground state's moments on uranium are the spins alone, without the orbital moments that spin–orbit coupling brings. The real moments on uranium, and their order, may be quite different, or they may vanish.", "r²SCAN puts the filled 5f levels of uranium too high and the empty ones too low, so the real gap may be much wider than r²SCAN's.", "With spin–orbit coupling a gap in r²SCAN+rVV10 is usually too narrow, so it needn't be nearer the real one than the gap without.", "r²SCAN+rVV10 can choose the wrong magnetic order, or give one to a crystal that really has none."], "caution": "Some of these results are doubtful; see the notes after them.", "values": {"neel_temperature_K": null}, "structure": {"cell": {"a": 7.31, "b": 12.549, "c": 7.687, "beta": 108.55}, "sites": [["K", "4g", 0, 0.17, 0], ["La", "4h", 0, 0.3345, 0.5], ["U", "2c", 0, 0, 0.5], ["S", "4i", 0.2428, 0, 0.298], ["S", "8j", 0.2247, 0.1608, 0.702]], "relaxed_in": "r²SCAN+rVV10", "starting_structure": "a calculated one from the Alexandria database"}, "ground_state": {"method": "r²SCAN+rVV10", "program": "dft", "energy_above_hull_meV_per_atom": 61, "magnetic_order": "antiferromagnetic", "kind_of_order_is_decided_in_this_method": false}, "notes_on_the_results": {"notes": ["Because of the f moments of U, none of the figures below is given as a value.", "They are fitted to E = −Σ J e·e over pairs of unit vectors, so a positive J favours parallel spins. There are 4 couplings, out to 8.8 Å, which take in those of longer bonds. Of the couplings, 2 are too small to tell from none, and taken as none. The fit misses the energies by 0.02 meV per spin, where those energies span 0.39 meV per spin. The spins are U 2.0 μB, by the orders' net moments. Spin–orbit coupling is left out, and the functional describes the f moments of U badly, so what follows may be far from the truth. One of the orders lies 0.39 meV per spin below the calculated order.", "The chief couplings in meV, each with the first atom's number of such neighbours and how their spins lie: U–U +0.06 (4 at 7.26 Å, half opposed), +0.12 (2 at 7.31 Å, opposed).", "All of one atom's couplings add up to: U −0.24 meV. In such a sum each counts as positive where it favours this order. In the model, parallel spins lie 0.36 meV per spin below this order, with the structure held.", "Cooled in UppASD, the model ends in a spiral or canted state, 0.36 meV per spin below this order. In that state the U–U pairs at 7.26 Å that are opposed in this order have a mean cosine of +1.00, and the U–U pairs at 7.31 Å that are opposed in this order have a mean cosine of +1.00.", "In a classical Monte Carlo (UppASD) the cooled state orders at 0.85 K, against 1.9 K in mean field. That state isn't the collinear order that was calculated. In one direction its order has next to no stiffness, since its layers or chains are hardly coupled or since couplings cancel, and a lone layer or chain of such spins never quite orders. So the Monte Carlo's figure is only an estimate: the temperature at which the order spreads across the finite sample that was simulated, or across one of its layers. Whether and where the real crystal orders would depend on its anisotropy and on quantum fluctuations, which are left out. The Curie–Weiss temperature is +1.9 K for these classical spins.", "The remaining notes are on the crystal's structure and ground state.", "The magnetic order is undecided, since the lowest states are too close to rank with confidence.", "The gap depends on the order: in r²SCAN+rVV10 and on the same k-points, another state, with a net moment of 2.0 μB per formula unit, has a gap that is 0.10 eV narrower.", "In its magnetic order, a distortion strains the crystal by up to 0.2%, which is averaged out in the structure that is given."]}, "run_times": {"this_property": ["r²SCAN+rVV10 single point, 10 runs (22 atoms, spin-polarised): from 15 s (30 k-points) to 55 s (32 k-points) on 16 vCPUs (Intel Xeon), summing to 5.3 min.", "UppASD, classical Heisenberg Monte Carlo temperature scan with the model's ground state (2 spins and 6 couplings per cell, supercells of some thousands of spins): 41 s on 16 vCPUs (AMD EPYC).", "Together these used 96 vCPU-minutes."]}}